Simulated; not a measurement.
{"formula": "LaCu2Sb2O4Te2", "space_group": "I4/mmm", "property": "optical response and colour of a metal", "method": {"name": "r²SCAN+rVV10", "program": "dft", "known_error": "In our tests on 21 metals, its reflectance near 633 nm missed the measured one by 4 percentage points in the median, but by 19 to 28 in copper, TiN and AuAl₂, and in an earlier test by 38 in VN."}, "notes": ["The spectrum is that of independent particles, without local fields or spin–orbit coupling. The free electrons' damping isn't calculated, but taken as 0.1 eV. The transitions between bands are smeared by 0.1 eV, and their lifetimes, which would smooth peaks and dips, are left out.", "A reflectance is a flat surface's at normal incidence, and the colour is that of its mirror reflection in daylight. They and ε are means over polarisations. The film is free-standing and has that mean ε, and the sunlight is AM1.5G. The sphere is far smaller than the wavelength, and a value for a range is a mean over photon energy. The dip is the lowest clear local minimum from 390 to 750 nm, and its place is only rough.", "Local fields would change ε most for light polarised perpendicular to its layers. r²SCAN+rVV10 misplaces the f levels of La, so the transitions from or to them are unreliable.", "The lowest plasmon is taken as the first energy at which ε₁ rises through zero with an ε₂ under 2, or under 5 if that zero is sharp. The strongest peak of energy loss can lie far higher."], "structure": {"cell": {"a": 3.892, "c": 26.271}, "sites": [["La", "2a", 0, 0, 0], ["Cu", "4d", 0, 0.5, 0.25], ["Sb", "4e", 0, 0, 0.4041], ["O", "8g", 0, 0.5, 0.0586], ["Te", "4e", 0, 0, 0.1848]], "relaxed_in": "r²SCAN+rVV10", "starting_structure": "a calculated one from the Alexandria database"}, "values": {"unscreened_plasma_energy_of_free_electrons_eV": 2.71, "least_unscreened_plasma_energy_over_polarisations_eV": 0.7, "polarisation_of_plasmon_and_onset": "across c", "lowest_plasmon_eV": 1.4, "interband_onset_eV": null, "width_of_clear_window_above_plasmon_eV": 0.0, "reflectance_percent": {"450 nm": 25, "550 nm": 23, "633 nm": 29, "650 nm": 30}, "permittivity_at_633_nm": {"ε1": 3.8, "ε2": 5.7}, "dip_in_reflectance": {"wavelength_nm": 560, "reflectance_percent": 23}, "interband_ε2": {"0.5 eV": 8.8, "0.75 eV": 6.9, "1 eV": 18, "1.25 eV": 8.4, "1.5 eV": 5.0, "2 eV": 5.2, "3 eV": 5.0, "5 eV": 5.2}, "colour_CIELAB": {"L*": 57, "a*": 5, "b*": -2, "C*": 5}, "sunlight_absorbed_by_an_opaque_piece_percent": 66, "daylight_through_a_10_nm_film_percent": 61, "width_of_hyperbolic_range_eV": 0.39, "absorption_of_a_small_sphere_in_water_um2_per_um3": {"400 to 700 nm": 12, "700 to 1350 nm": 10}, "mean_interband_ε2_from_800_to_2500_nm": 9.2}, "ground_state": {"method": "r²SCAN+rVV10", "program": "dft", "energy_above_hull_meV_per_atom": 46, "magnetic_order": "none"}, "notes_on_the_results": {"notes": ["The free electrons' plasma energy is 2.71 eV (3.3 across c and 0.7 along c). The plasmon is given for light polarised across c, where the crystal conducts best. That polarisation's ε₁ first rises through zero at 0.81 eV, but with an ε₂ of 8.5 that is too damped to count as a plasmon. The lowest zero that is sharp, or has little loss, is the plasmon at 1.40 eV. By axis, the lowest plasmons are: 1.40 eV (a zero at 0.81 eV is too damped) across c and 4.55 eV (a zero at 0.14 eV is too damped) along c.", "Up to 8 eV, the mean ε₂ of the transitions between bands has local peaks of 19 at 1.0 eV, 6.7 at 1.8 eV, 11 at 3.6 eV and 8.8 at 5.5 eV. For light polarised across c, the ε₂ of the transitions between bands is already over 1 at 0.3 eV, the lowest energy that is looked at, so no onset is given. It is over 1 at the plasmon, so no clear window, in which it would stay under 1, opens there.", "At 633 nm, depending on the polarisation, it reflects 31% across c and 25% along c, a contrast of 6 points.", "Between 0.5 and 5 eV, a small sphere of it in water absorbs with its most prominent peak at 4.48 eV, where its cross-section for each volume is 51 μm² per μm³ and ε is −0.88 + 4.1i for the polarisation that absorbs most. The sphere's plasmon needs ε₁ near −3.5 and a small ε₂.", "From 0.3 eV, the lowest energy that is looked at, to 0.69 eV the crystal is hyperbolic: ε₁ is negative for one polarisation and positive for another, and in both larger in size than ε₂. The loss matters least at 0.30 eV, where ε is −85 + 49i across c and 12 + 2.5i along c. Its upper end is set by the negative ε₁, and just beyond it ε is −8.4 + 8.8i across c."]}, "run_times": {"this_property": ["r²SCAN+rVV10 single point with independent-particle optics (11 atoms, 288 k-points, 139 bands, k·p interpolation between the k-points): 98 s on 4 vCPUs (AMD EPYC)."]}}